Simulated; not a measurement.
{"step": "cyclo[C(CCH2)CCHCHCH]* → cyclo[CCCHCHCH]* + CH2C*", "face": "CoSi₂(110)", "about": "Part of a network of reactions for the thermal atomic layer deposition of CoSi2 on itself. The slab was cut from the crystal at rev-vdW-DF2's lattice (a = 5.349 Å), and is 7.6 Å thick, with its lowest 60% of atoms held and Co and Si outermost. In rev-vdW-DF2 its surface energy is 16% above that of the lowest face that was tried, (111), at chemical potentials midway between those of the film's equilibria with its two neighbouring solids. In rev-vdW-DF2's tests of this slab with Cl, CO and an adatom, a finer k-mesh than the energies' moved an energy of adsorption by up to 0.03 eV (1.8%), a wider cell (where the site was the same) by 0.02 eV (1.3%), and more held layers by 0.03 eV (1.8%), where the percentages are of those energies' mean size.", "method": "Plane-wave PAW DFT in our DFT code. rev-vdW-DF2 made the structures and vibrations, from starts that learned potentials proposed, and r²SCAN+rVV10, optB88-vdW and RPBE are single points on those structures. optB88-vdW is close kin to rev-vdW-DF2, so their agreement shows little, and RPBE has no dispersion, so it binds large fragments too weakly. A star marks what is adsorbed. Each fragment is alone in its cell on a clean face, where a film that grows is crowded and rough. Energies are electronic, with no zero-point energy unless they say so. The slab is Co30Si60, with its lowest 54 atoms held, in a cell of 1.21 nm² by 25 Å, with a dipole correction. Its k-mesh is 2×2 shifted for structures and 3×3 shifted for energies, which are extrapolated from a Gaussian smearing of 0.2 eV. Each energy had a search for lower electronic states. rev-vdW-DF2's also tested for a magnet, and the other methods have spin only where it found one. Wavenumbers are with the slab held still, so by the reduced mass the stretch of a bond to one of its atoms is too low, by up to about half where that atom is much the lighter. Reactants and products are each at their lowest found, and apart, from runs that aren't among those timed here. Atoms count as bonded within 1.22 times the sum of their covalent radii plus 0.1 Å, and hollows of different stacking aren't told apart.", "search": "The learned potential PET-MAD began 18 scans and 40 guesses with the bonds half made, and refined the lowest, which it also tried at 24 other places. Another learned potential climbed from 32 copies of the lowest tops. DFT tried 3 of the lowest paths, and a lower one may exist. Moves between sites and conformers are taken to be faster than the step. One calculator jumped between all these structures, which is the likely cause of any warning on its trajectory's energy.", "known_errors": ["Against 15 barriers of small molecules on Ru, Rh, Ir and NiAl, derived from measurements (three are those of functionals that match molecular beams, one of them RPBE), the mean absolute error was 0.41 eV (46% of the mean size) in rev-vdW-DF2, 0.50 (55%) in r²SCAN+rVV10, 0.35 (39%) in optB88-vdW and 0.16 (18%) in RPBE. On average rev-vdW-DF2 put the 7 from the gas 0.56 eV (77%) too low, the 5 splittings on the surface 0.29 eV (31%) too low and the 3 recombinations 0.28 eV (22%) too high. In rev-vdW-DF2, 29 differences between them of over 0.2 eV (0.87 on average) were 58% off, and 86% had the right sign. So rev-vdW-DF2 missed our pass mark (0.2 eV and 25%, with differences under 50% off and 85% right in sign). RPBE met it. Trends between faces are barely tested. No measured case had a halogen, a precursor or a large ligand, or was on Mo or a silicide.", "A random 162 steps were searched again on PET-MAD alone, about three times as hard and from another seed. In rev-vdW-DF2 its top was over 0.1 eV lower (about 14% of a typical barrier) in 24, and that much higher in 11. Only 10 of the lower ones were converged saddles that lead to the products, and those were at most 0.5 eV lower.", "As a test of the program alone, VASP made r²SCAN+rVV10 single points on the same structures for 1099 steps of smaller fragments without spin. Its barriers differed from our DFT code's by a mean 0.004 eV (0.6% of their mean size), and by at most 0.03."], "outcome": "The top is a saddle that was converged on DFT's forces, with a negative curvature along its mode. DFT relaxations from its two sides gave the structures before and after it. Those could stop at 0.05 eV/Å, so either may be a shelf and no true minimum.", "top_above_the_reactants_eV": {"rev-vdW-DF2": 1.8, "r²SCAN+rVV10": 1.91, "optB88-vdW": 1.8, "RPBE": 1.78, "range": "0.13 eV, 7% of their mean size (0.11 eV without RPBE)"}, "reaction_energy_eV": {"rev-vdW-DF2": 0.45, "r²SCAN+rVV10": 0.48, "optB88-vdW": 0.24, "RPBE": 0.5, "range": "0.26 eV, 62% of their mean size (0.24 eV without RPBE)", "signs": "agree"}, "rates": {"about": "By transition-state theory, at kT/h over the highest in free energy of the top and the two sides, with no tunnelling, diffusion or count of equivalent paths. Where two fragments meet, a constant is per site, and is to be multiplied by both coverages. The adsorbate's atoms vibrate harmonically on a rigid slab, with imaginary modes and those under 50 cm⁻¹ raised to that, which understates the entropy of what is loosely bound.", "°C": [200, 300, 400], "forward": {"rev-vdW-DF2_zero_point_change_to_the_top_eV": -0.09, "rev-vdW-DF2_prefactor_over_the_top_at_300_°C_per_s": "1.7e+13", "log10_rate_constant_per_s": {"rev-vdW-DF2": [-5.1, -1.8, 0.5], "r²SCAN+rVV10": [-6.2, -2.8, -0.3], "optB88-vdW": [-5.1, -1.8, 0.5], "RPBE": [-4.9, -1.6, 0.6], "range": [1.3, 1.2, 0.9], "range_without_RPBE": [1.1, 1.0, 0.8]}}, "backward": {"rev-vdW-DF2_zero_point_change_to_the_top_eV": -0.1, "rev-vdW-DF2_prefactor_over_the_top_at_300_°C_per_s": "6.4e+13", "log10_rate_constant_per_s": {"rev-vdW-DF2": [0.4, 2.8, 4.5], "r²SCAN+rVV10": [-0.4, 2.2, 4.0], "optB88-vdW": [-1.8, 1.0, 3.0], "RPBE": [1.1, 3.4, 5.0], "range": [2.9, 2.4, 2.0], "range_without_RPBE": [2.2, 1.8, 1.5]}}}, "in_rev-vdW-DF2": {"apart": {"cyclo[C(CCH2)CCHCHCH]*": "C to 1 Co (×2); C to 1 Co and 1 Si (×2)", "cyclo[CCCHCHCH]*": "C to 1 Co and 1 Si (×2); C to 1 Co (×3)", "CH2C*": "C to 1 Co and 2 Si; C to 1 Co"}, "along_the_path": {"before": {"eV_against_the_top_on_the_structures_mesh": -1.78, "parting_C4–C5_Å": 1.44, "bonded": "C to 1 Co (×2); C to 1 Co and 1 Si (×2)"}, "top": {"eV_against_the_top_on_the_structures_mesh": 0.0, "parting_C4–C5_Å": 2.36, "bonded": "C to 1 Co; C to 1 Co and 1 Si (×2); C to 2 Si"}, "after": {"eV_against_the_top_on_the_structures_mesh": -0.05, "parting_C4–C5_Å": 2.87, "bonded": "C to 1 Co; C to 1 Co and 1 Si (×2); C to 2 Si"}}, "at_the_top": {"bonds_to_the_slab_Å": {"C1–Co(s)": [2.16], "C4–Si(s)": [1.87], "C4–Co(s)": [1.89], "C5–Si(s)": [2.02, 2.08], "C6–Si(s)": [1.93], "C6–Co(s)": [2.08]}, "own_bonds_Å": {"C1–C4": 1.38, "C5–C6": 1.54, "C6–C7": 1.42, "C7–C9": 1.42, "C5–C11": 1.44, "C9–C11": 1.39}, "bader_charge_e": -2.48, "bader_charges_e": {"C1": -0.1, "C4": -0.86, "C5": -0.93, "C6": -0.73, "C7": -0.06, "C9": -0.02, "C11": -0.04}, "work_function_eV": {"clean": 5.09, "with_it": 4.51}, "d_band_centre_of_the_bonded_atoms_when_clean_eV": -1.17, "largest_move_of_a_slab_atom_Å": 0.32, "wavenumbers_cm-1": "143i 80 157 168 193 241 253 286 337 409 489 569 572 601 738 792 806 835 848 895 937 943 1052 1084 1098 1171 1295 1302 1377 1425 1438 2989 3065 3102 3113 3129", "structure_Å": "C1 0.00 0.00 2.21; H2 -0.38 0.89 2.72; H3 0.82 -0.51 2.74; C4 -0.75 -0.68 1.28; C5 -2.98 0.10 1.32; C6 -3.42 -1.37 1.27; C7 -4.14 -1.58 2.47; H8 -4.56 -2.53 2.77; C9 -4.12 -0.41 3.27; H10 -4.61 -0.29 4.24; C11 -3.42 0.59 2.60; H12 -3.29 1.62 2.93; Co(s) 0.28 0.38 0.11; Si(s) -0.40 -2.03 0.03; Si(s) -4.38 0.63 -0.12; Si(s) -1.88 1.26 0.09; Co(s) -5.09 -1.56 0.03; Si(s) -3.03 -2.82 0.06"}}, "doubts": ["Some of these results are doubtful; see the notes after them."], "notes_on_the_results": {"doubts": ["cyclo[CCCHCHCH]* moves an atom of the slab by 0.76 Å, so it doesn't simply lie on the face as that was cut."]}, "run_times": ["a search for a fragment's poses with the learned potential PET-MAD (102 atoms): 1,184 s on 16 vCPUs (AMD EPYC).", "a search for a step's saddles with the learned potential PET-MAD (102 atoms): 609 s on 16 vCPUs (Intel Xeon).", "rev-vdW-DF2 search for a saddle and its ends in our DFT code, with the learned potential PET-MAD choosing the steps, 2 runs (102 atoms): 497 to 579 s each on 16 vCPUs (AMD EPYC).", "rev-vdW-DF2 relaxation of a slab in our DFT code (90 atoms): 25 s on 16 vCPUs (AMD EPYC).", "rev-vdW-DF2 single point on a slab in our DFT code, with a search for lower electronic states, 3 runs (90 to 102 atoms): 59 to 470 s each on 16 vCPUs (AMD EPYC, Intel Xeon).", "r²SCAN+rVV10 single point on a slab in our DFT code, with a search for lower electronic states, 2 runs (90 to 102 atoms): 132 to 359 s each on 16 vCPUs (AMD EPYC, Intel Xeon).", "optB88-vdW single point on a slab in our DFT code, with a search for lower electronic states, 2 runs (90 to 102 atoms): 50 to 154 s each on 16 vCPUs (AMD EPYC, Intel Xeon).", "RPBE single point on a slab in our DFT code, with a search for lower electronic states, 2 runs (90 to 102 atoms): 38 to 55 s each on 16 vCPUs (AMD EPYC, Intel Xeon).", "searches for saddles and their ends with a learned potential, and not DFT (102 atoms): 36 s on one shared H100.", "rev-vdW-DF2 force constants of an adsorbate by finite differences in our DFT code, 2 runs (102 atoms): 484 to 1,029 s each on 16 vCPUs (AMD EPYC, Intel Xeon)."]}